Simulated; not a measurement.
{"formula": "CoB2O4", "space_group": "C2/c", "property": "magnetic ground state among collinear orders", "method": {"name": "r²SCAN+U (U = 2.3 eV on Co)", "program": "dft", "known_error": "On oxides and halides with a U in our tests, it told rightly whether a magnet has a net moment or is an antiferromagnet in 158 of 184, missed measured ordered moments by 0.3 μB on average, and gave an order to 10 of 11 that really have none. Its competing phases and elements may have used one too. Put on one zero, their energies agreed within 0.13 meV per atom in nine of ten, but about one magnetic run in fifty ended in another state."}, "notes": ["The moments are spins alone, and a site's is that within a sphere whose radius is about 0.4 of its atom's shortest bond.", "A label such as O2 counts that element's sites, in the structure's order.", "In our tests on oxides, the gap in r²SCAN with a U missed measured ones by 0.5 eV on average, and was about as often too wide as too narrow."], "caution": "Some of these results are doubtful; see the notes after them.", "values": {"magnetic_order": "antiferromagnetic", "kind_of_order_is_decided_in_this_method": true, "net_moment_μB_per_formula_unit": 0.0, "site_moments_μB": {"Co": [2.62, -2.62], "O2": [0.05, -0.05]}, "list_of_orders": [{"order": "the ground state's order (spins opposed in none of the Co–Co pairs at 2.83 Å, none at 4.45 Å and all at 4.62 Å)", "energy_meV_per_magnetic_atom": -5.5}, {"order": "spins opposed in none of the Co–Co pairs at 2.83 Å, all at 4.45 Å and half at 4.62 Å", "energy_meV_per_magnetic_atom": -3.0}, {"order": "spins opposed in half of the Co–Co pairs at 2.83 Å, half at 4.45 Å and half at 4.62 Å", "energy_meV_per_magnetic_atom": -1.8}, {"order": "spins opposed in half of the Co–Co pairs at 2.83 Å, half at 4.45 Å and none at 4.62 Å", "energy_meV_per_magnetic_atom": -0.6}, {"order": "parallel spins", "energy_meV_per_magnetic_atom": 0}, {"order": "spins opposed in all of the Co–Co pairs at 2.83 Å, all at 4.45 Å and none at 4.62 Å", "energy_meV_per_magnetic_atom": 2.0}]}, "structure": {"cell": {"a": 9.354, "b": 5.616, "c": 4.429, "beta": 108.42}, "sites": [["Co", "4e", 0, 0.1568, 0.25], ["B", "8f", 0.1865, 0.3922, 0.875], ["O", "8f", 0.139, 0.4131, 0.533], ["O", "8f", 0.1448, 0.1527, 0.9781]], "relaxed_in": "r²SCAN+U (U = 2.3 eV on Co)", "starting_structure": "a calculated one from the Materials Project"}, "ground_state": {"method": "r²SCAN+U", "program": "dft", "energy_above_hull_meV_per_atom": 47}, "notes_on_the_results": {"notes": ["By their coarse meshes of k-points, the list's energies can be several meV off.", "Spins are parallel out to 4.45 Å, and opposed in all of the Co–Co pairs at 4.62 Å and in all at 5.46 Å. The spins form alternating (100) layers, 4.4 Å apart.", "This is the lowest state found from 11 collinear starts. The list's distances and energies, per Co, are from rougher runs with fewer k-points, on the structure relaxed from parallel spins. With the full k-points, and relaxed only where that promised a gain, this state lies 5.5 meV per Co below parallel spins. Relaxing this order promised next to no gain, so its structure is the one to which the parallel start relaxed. The list leaves out further states, from +0.7 up.", "The electrons with a U may settle in several states, and this is the lowest that a search found in this cell. A run that starts from free atoms' orbitals, with high parallel spins, ends instead in another insulating state. Before DFT's relaxation, which may have begun from a structure that a learned potential had relaxed, that lies 8 meV per atom above the lowest state that a search of the orbitals finds."]}}